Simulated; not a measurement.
{"material": "amorphous Sn₄₄Si₂₉Zn₁₅In₁₂ oxide", "nominal_atomic_percent": {"In": 4.3, "O": 64.16, "Si": 10.39, "Sn": 15.77, "Zn": 5.38}, "how_its_cells_were_made": "The learned potential PET-MAD-S 1.6 cooled 6 melts of about 100 atoms (starting temperature 3700 to 3800 K) at 82 to 85 K/ps, with its pressure corrected to DFT's, to 45% of their starting temperature, and then to 300 K in a few ps. VASP, in r²SCAN+rVV10 without spin, then relaxed each glass's atoms and volume at 0 K. Springs kept the hot anions from pairing. So fast a quench leaves more disorder than a real glass has, and the composition may really crystallise or unmix.", "cell": "Number 2 of 6. One cell's values scatter about the glass's.", "atoms_in_the_cell": {"In": 4, "O": 66, "Si": 11, "Sn": 16, "Zn": 6}, "structure": {"method": "A learned potential's quench, last relaxed in r²SCAN+rVV10 by our DFT code.", "cubic_cell_side_angstrom": 10.819, "positions_angstrom": {"In": [[4.67, 6.92, 6.07], [3.13, 2.54, 1.11], [10.81, 3.77, 7.93], [8.11, 5.47, 0.67]], "O": [[0.02, 3.74, 3.21], [0.13, 2.0, 6.93], [7.54, 2.61, 5.06], [9.38, 8.64, 10.42], [5.75, 1.77, 6.55], [6.81, 4.05, 7.19], [0.68, 10.52, 5.6], [0.6, 0.34, 2.67], [1.52, 4.28, 6.25], [0.8, 7.93, 5.72], [4.84, 2.88, 3.85], [3.63, 0.59, 5.55], [2.33, 9.05, 3.6], [1.03, 2.39, 1.54], [1.57, 6.45, 10.33], [2.87, 1.73, 9.99], [3.43, 6.73, 4.34], [7.1, 10.04, 0.11], [8.05, 4.65, 3.12], [10.61, 5.94, 7.5], [5.45, 8.67, 2.5], [8.45, 0.4, 7.21], [6.45, 8.12, 5.67], [2.75, 4.61, 8.89], [6.79, 4.48, 10.1], [4.15, 0.51, 8.06], [10.04, 6.04, 1.33], [1.26, 6.56, 3.24], [9.37, 4.14, 6.17], [0.21, 3.54, 9.99], [6.09, 5.5, 4.7], [9.68, 8.93, 7.46], [2.96, 2.72, 7.43], [6.0, 10.1, 7.32], [1.8, 2.11, 4.2], [1.17, 8.41, 8.77], [1.63, 0.04, 7.8], [3.14, 7.53, 1.61], [1.51, 9.84, 0.41], [9.12, 3.55, 0.93], [4.26, 5.97, 10.59], [4.29, 4.61, 6.38], [8.46, 9.7, 4.85], [5.11, 2.77, 9.1], [10.13, 6.09, 4.83], [2.69, 6.28, 6.95], [8.17, 6.53, 6.8], [7.33, 8.52, 8.74], [8.77, 6.08, 9.44], [9.92, 1.6, 3.96], [9.95, 8.96, 2.59], [5.75, 10.55, 4.79], [8.99, 0.74, 1.05], [3.78, 8.8, 6.89], [2.31, 4.48, 0.8], [4.31, 8.65, 10.27], [10.43, 0.56, 9.7], [7.82, 7.21, 3.4], [6.14, 5.79, 1.96], [3.67, 0.78, 2.07], [5.46, 6.71, 8.03], [5.06, 3.16, 0.93], [6.64, 0.62, 2.34], [7.06, 1.86, 10.68], [7.04, 7.44, 0.23], [8.83, 2.88, 8.6]], "Si": [[7.36, 0.6, 0.93], [3.79, 1.94, 8.66], [5.95, 3.11, 10.45], [2.59, 7.55, 3.17], [2.9, 4.59, 7.23], [6.95, 5.82, 3.37], [0.58, 2.0, 3.13], [9.48, 5.79, 6.27], [4.94, 0.28, 6.56], [7.74, 8.7, 10.29], [2.8, 5.37, 10.33]], "Sn": [[1.84, 1.44, 6.07], [6.8, 8.94, 3.9], [10.13, 7.52, 8.79], [0.24, 4.32, 1.15], [7.7, 2.2, 7.09], [7.77, 9.27, 6.84], [5.7, 3.63, 5.44], [1.45, 6.13, 5.28], [2.37, 8.24, 10.48], [9.15, 3.45, 4.25], [4.99, 0.98, 3.5], [7.08, 5.67, 8.34], [9.48, 2.16, 10.37], [1.83, 9.09, 6.87], [10.28, 10.22, 4.08], [5.14, 7.34, 1.01]], "Zn": [[2.29, 10.31, 2.24], [10.03, 7.06, 3.01], [10.34, 0.21, 7.69], [5.11, 8.69, 8.46], [10.29, 10.0, 0.89], [1.52, 0.41, 9.74]]}}, "density": {"method": "The volume that VASP's r²SCAN+rVV10 gave after the learned potential's quench.", "known_error": "It was 4% from the measured density (root mean square) in 45 oxide glasses and dense films.", "g_per_cm3": 5.4}, "thermal_conductivity": {"method": "Calculated by the harmonic theory of Allen and Feldman, in r²SCAN+rVV10 without spin, by our plane-wave PAW DFT code. That relaxed the cell's atoms again at its volume, to 0.003 eV/Å, and found its force constants by perturbation theory, at 500 eV and Γ. They were interpolated to 4×4×4 wavevectors, with the long-ranged forces of the Born charges. A mode's diffusivity sums its couplings to the others by the heat flux, and we gave that sum's delta function a Gaussian's standard deviation of 1.2 meV, which is four spacings of the lower half of the modes. The modes have Bose–Einstein statistics, and the structure is frozen at every temperature. Anharmonicity, the long free paths of sound waves, any electrons' heat and a film's interfaces are left out.", "known_error": "It usually reads low, and it failed its check on films. For about 55 bulk oxide glasses at room temperature, it gave a median 0.8 of the measured value, and 0.65 to 1.1 for eight in ten. About a quarter of those were measured as diffusivities, which we multiplied by our own heat capacities. For 19 oxide and nitride films the median was 0.8 too, but that range was 0.5 to 1.6, and it predicted the changes between one laboratory's films no better than assuming none. In–Zn and In–Ga–Zn oxides read 0.45 to 0.75, and no oxide of Hf or Zr could be checked. Other temperatures are nearly unchecked, and the cold values can be much lower still, as Si₃N₄'s was at 100 K.", "at_300_k_w_per_m_k": 0.708, "along_x_y_and_z_at_300_k_w_per_m_k": [0.718, 0.714, 0.693], "by_temperature_w_per_m_k": {"100 K": 0.393, "150 K": 0.521, "200 K": 0.607, "250 K": 0.666, "300 K": 0.708, "400 K": 0.762, "500 K": 0.792, "600 K": 0.811}}, "dielectric_response": {"method": "Perturbation theory in r²SCAN+rVV10 by our DFT code, on a shifted 2×2×2 mesh, with the ions' part from the harmonic modes at Γ. One soft mode can dominate that part in a cell.", "known_error": "These weren't themselves checked against measurements. In 356 oxide cells both constants were a median 2% above those of a method in VASP, whose static constant erred by about 25% against measured oxides. That one was 1.6 to 1.8 times too high for five of nine films with much La or Zr, and only 0.4 to 0.6 of the four highest measured constants, those of Nb₂O₅, SrTa₂O₆, LaLuO₃ and a bismuth borate.", "electronic_dielectric_constant": 3.72, "static_dielectric_constant": 12.1, "mean_born_charges_e": {"In": 3.41, "O": -1.94, "Si": 3.39, "Sn": 3.99, "Zn": 2.26}}, "run_times": ["r²SCAN+rVV10 relaxation, perturbation theory with a field and Allen–Feldman sums in our DFT code (103 atoms): 582 s on 16 vCPUs (AMD EPYC)."]}